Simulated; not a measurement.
{"formula": "Nb6PdPt", "space_group": "I4/mmm", "property": "orbital make-up of the electronic states", "method": {"name": "r²SCAN, with Löwdin's projections of the states", "program": "our DFT code", "known_error": "In our tests on 61 crystals, our DFT code and VASP agreed within 0.05 eV on a centre and 1 point on a share nine times in ten, but another choice of orbitals often changes a share by 10 to 60% of itself, and typically moves a centre by 0.1 eV, or by 0.3 for an early metal's d and 0.7 for a metal's p."}, "notes": ["Our DFT code projects the states on free atoms' orbitals, made orthogonal by Löwdin's method, and our own script averages over energy, so counts and shares are approximate.", "A shell's centre is the mean energy of the middle 80% of its filled states, over all its element's atoms, and its marks are the means around their 10% and 90% points. Its count includes its share of the bonds, so a formally empty shell has one too.", "Energies are from the Fermi level, and states are counted down to −12 eV, or −17 for Nb 4d. A shell may have gaps between its marks, so its centre is a mean and needn't be a level. Weight in a distant band can pull a mark far out, and the centre too.", "Densities of states are of both spins, and are converged to about 5%, except beside narrow peaks and in dips. Those at the Fermi level are averaged over about 0.1 eV, so beside a steep edge they take in its tail.", "The rest of the states lies in shells that aren't named, such as most elements' outer s, or in no orbital, as between the atoms. Most metals' empty p shells aren't projected on, so their neighbours' counts and shares take in part of that weight.", "These states are calculated without spin–orbit coupling, which would split Pt 5d."], "values": {"filled_shells": {"Nb 4d": {"electrons_per_atom": 4.2, "centre_eV": -2.14, "lower_mark_eV": -4.5, "upper_mark_eV": -0.5}, "Pd 4d": {"electrons_per_atom": 9.2, "centre_eV": -3.74, "lower_mark_eV": -4.9, "upper_mark_eV": -1.6}, "Pt 5d": {"electrons_per_atom": 8.8, "centre_eV": -4.17, "lower_mark_eV": -5.1, "upper_mark_eV": -1.8}}, "states_at_the_fermi_level_per_eV_per_atom": 1.01, "mean_states_per_eV_per_atom_in_ranges_from_the_fermi_level": {"−1.5 to 0 eV": 1.01, "−0.3 to 0 eV": 0.94, "0 to 0.3 eV": 0.96, "0 to 1.5 eV": 0.9}, "shares_at_the_fermi_level_percent": {"Nb 4d": 77, "Pd 4d": 6, "Pt 5d": 5, "the rest": 12}, "states_at_the_fermi_level_per_eV_per_atom_of_its_element": {"Nb 4d": 1.04, "Pd 4d": 0.53, "Pt 5d": 0.41}}, "structure": {"cell": {"a": 4.693, "c": 12.561}, "sites": [["Nb", "4e", 0, 0, 0.25], ["Nb", "8g", 0, 0.5, 0.1269], ["Pd", "2a", 0, 0, 0], ["Pt", "2b", 0, 0, 0.5]], "relaxed_in": "r²SCAN", "starting_structure": "a calculated one from the Alexandria database"}, "ground_state": {"method": "r²SCAN", "program": "our DFT code", "energy_above_hull_meV_per_atom": 106, "magnetic_order": "none"}, "notes_on_the_results": {"notes": ["Within 1.5 eV of the Fermi level the density of states, per eV and atom and averaged over about 0.1 eV, is highest (1.51) at −1.35 eV. It stays above half of that from −2.28 to −0.78 eV, which reaches beyond those 1.5 eV. Within 1.5 eV of the Fermi level it is lowest (0.65) at −0.60 eV.", "The remaining notes are on the crystal's structure and ground state.", "Another structure of this formula, one from the Materials Project in space group Pm-3, lies 82 meV per atom below the crystal."]}, "run_times": {"this_property": ["Our DFT code, r²SCAN single point with density of states (8 atoms, 8×8×8 k-mesh, 15×15×15 k-mesh for the density of states): 34 s on 16 vCPUs (Intel Xeon)."]}}